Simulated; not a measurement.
{"formula": "Sb2Se3", "space_group": "Pnma", "property": "relaxed structure and ground state", "method": {"name": "r²SCAN", "program": "ABINIT 10.8.3", "in_general": "The crystal is relaxed with density functional theory in ABINIT, a plane-wave PAW code, using r²SCAN, a meta-GGA functional, with spin. DFT starts from a learned potential's guess (PET-MAD or PET-OMat) where that lies near the starting structure, and from the starting structure too where the guess goes far. A few collinear magnetic orders are tried wherever a moment survives, and the relaxation keeps the starting symmetry unless such an order lowers it. All this is at 0 K, for perfectly ordered crystals, without zero-point energy, spin–orbit coupling, a Hubbard U or long-range dispersion forces. ABINIT's PAW files are the JTH set, which was made with PBE."}, "structure": {"cell": {"a": 12.438, "b": 3.999, "c": 11.764}, "sites": [["Sb", "4c", 0.0371, 0.25, 0.1708], ["Sb", "4c", 0.3606, 0.25, 0.9632], ["Se", "4c", 0.0504, 0.25, 0.6269], ["Se", "4c", 0.2054, 0.25, 0.3096], ["Se", "4c", 0.3718, 0.25, 0.5541]], "relaxed_in": "r²SCAN", "starting_structure": "a measured one from the Crystallography Open Database", "before_relaxation": {"space_group": "Pnma", "cell": {"a": 11.68, "b": 3.98, "c": 11.58}, "sites": [["Sb", "4c", 0.0305, 0.25, 0.172], ["Sb", "4c", 0.3522, 0.25, 0.9603], ["Se", "4c", 0.0534, 0.25, 0.6268], ["Se", "4c", 0.2132, 0.25, 0.3065], ["Se", "4c", 0.3698, 0.25, 0.5566]]}}, "values": {"volume_Å3_per_atom": 29.25, "density_g_per_cm3": 5.45, "formation_energy_eV_per_atom": -0.287, "band_gap_eV": 1.14, "least_direct_gap_eV": 1.19, "magnetic_order": "none"}, "measured": ["Measured at an unlisted temperature: a = 11.680 Å, b = 3.980 Å and c = 11.580 Å (Zeitschrift für anorganische und allgemeine Chemie 263, 280, 1953; COD 1537807). The relaxed volume is 8.7% larger. In the measured cell, the relaxed fractional coordinates put every atom within 0.11 Å of its measured place."], "notes_on_the_results": {"notes": ["Relaxed Sb₂Se₃: space group Pnma, 20 atoms in the primitive cell, 29.25 Å³ per atom, 5.45 g/cm³", "Neighbours: Sb1 has 6 Se (3 at 2.65 to 2.68 and 3 at 3.29 to 3.35 Å) [SbSe₃ trigonal pyramid]. Sb2 has 5 Se (1 at 2.59, 2 at 2.82 and 2 at 2.99 Å) [SbSe₅ square pyramid]. Se1 has 5 Sb (1 at 2.59, 2 at 2.99 and 2 at 3.29 Å). Se2 has 3 Sb (1 at 2.65 and 2 at 2.82 Å). Se3 has 3 Sb (2 at 2.68 and 1 at 3.35 Å, the nearest two 97° apart). The shortest Sb–Sb distance is 4.00 Å.", "The strongest bonds, judged by their lengths, form chains, and the shortest contact between those is Sb–Se at 3.35 Å.", "Formation energy: −0.287 eV per atom, from rhombohedral Sb (space group R-3m) and trigonal Se (space group P3_121).", "Magnetism: no moments survive from a start with parallel spins.", "Band gap (r²SCAN): 1.14 eV, indirect, from a point near k = (0.5, 0.05, 0) to a point near k = (0, 0, 0.35). The least direct gap is 1.19 eV, at a point near k = (0, 0, 0.23). Here k is in the reciprocal axes of the conventional cell."]}, "run_times": {"this_calculation": ["ABINIT, r²SCAN single point (20 atoms, 12 k-points, spin-polarised, light settings): 11 min on 16 vCPUs (AMD EPYC).", "The learned potential PET-OMat, finite-difference Hessian to precondition DFT's relaxation, 2 runs (20 atoms): 10 to 11 s each on 4 vCPUs (AMD EPYC).", "ABINIT, r²SCAN relaxation, 2 runs (20 atoms): 24 min (12 k-points, 4 steps) and 35 min (40 k-points, 3 steps) on 16 vCPUs (AMD EPYC).", "ABINIT, r²SCAN single point with band energies (20 atoms, 20 k-points, bands at 79 k-points): 32 min on 16 vCPUs (AMD EPYC).", "Together these used 27 vCPU-hours."]}}